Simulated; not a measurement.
{"formula": "MgSnAsP", "space_group": "Cc", "property": "surface energy and band edges", "of": {"face": "(1 1 0)", "terminations": ["Mg, with P at 0.61 Å beneath it as cut", "As, with Mg at 0.67 Å, As at 1.31 Å and Sn at 2.03 Å beneath it as cut"]}, "method": {"name": "r²SCAN+rVV10 on a slab, with HSE06 for the band edges that are marked so", "program": "dft", "known_error": "We haven't tested such a face's values against measurement."}, "notes": ["The surface stress is rough: in our test on one face of a metal, it went from 0.8 to 1.9 N/m with the mesh and the thickness.", "The cut breaks 5.1 Mg–As (2.61 Å), 2.6 Mg–P (2.54 Å) and 2.6 Sn–As (2.60 Å) bonds per nm², for the two new faces together.", "The slab's two sides differ, so its energy and stress are their means, and any pair of numbers is in the order of the terminations.", "The slab is bare and stoichiometric. A learned potential (PET-OMat) chose its cut and starting positions, from which r²SCAN+rVV10 relaxed it, with its middle held. A reconstruction may have been missed.", "The values leave out spin–orbit coupling.", "The remaining notes are on the crystal's structure and ground state.", "The gap in r²SCAN+rVV10 is typically 20 to 30% too narrow, by our tests."], "caution": "Some of these results are doubtful; see the notes after them.", "structure": {"cell": {"a": 8.455, "b": 8.457, "c": 7.181, "beta": 125.78}, "sites": [["Mg", "4a", 0, 0.1332, 0], ["Sn", "4a", 0.0102, 0.3784, 0.5001], ["As", "4a", 0.131, 0.1234, 0.7495], ["P", "4a", 0.1301, 0.3782, 0.2507]], "relaxed_in": "r²SCAN+rVV10", "starting_structure": "a calculated one from the Open Quantum Materials Database", "slab": {"atoms": 32, "thickness_A": 21.3, "surface_cell": {"a": 5.98, "b": 7.18, "gamma": 114.4}}}, "values": {"mean_surface_energy_J_per_m2": 1.02, "ionisation_energy_eV": null, "electron_affinity_eV": null, "mean_tensile_surface_stress_averaged_over_directions_N_per_m": 1.8, "outer_atoms_move_out_from_slab_middle_A": [{"Mg": -0.71}, {"As": -0.19}]}, "ground_state": {"method": "r²SCAN+rVV10", "program": "dft", "energy_above_hull_meV_per_atom": 2, "magnetic_order": "none"}, "notes_on_the_results": {"notes": ["Once relaxed, the slab seems to have an electric field inside, which tilts its levels from one face to the other. So its levels are unreliable, and aren't given as values.", "Relaxing forms new As–As bonds of 2.64 Å.", "It moves As atoms by up to 1.1 Å, so the values are of a face that has rearranged, and may no longer end as it was cut.", "The slab has no gap, because its faces have states of their own or charge passes between them. Moments or a larger reconstruction could open a gap and lower the energy.", "Another cut of this face gives 0.89 J/m², as the mean of its two sides.", "Another cut of this face gives 0.96 J/m², as the mean of its two sides."]}, "run_times": {"this_property": ["The learned potential PET-OMat, first guess at the structure, which DFT may not use (8 atoms): 13 s on 4 vCPUs (AMD EPYC).", "The learned potential PET-OMat, screening and relaxations of candidate slabs, 4 runs (at most 128 atoms): from 57 s (1 face) to 3.2 min (14 faces) on 16 vCPUs (AMD EPYC), summing to 6.8 min.", "r²SCAN+rVV10 relaxation in a fixed cell, 14 runs (cell with vacuum): from 16 s (24 atoms, 9 k-points, 4 steps) to 4.5 min (64 atoms, 24 k-points, 7 steps) on 16 vCPUs (AMD EPYC), summing to 19 min.", "r²SCAN+rVV10 single point, 7 runs: from 11 s (8 atoms, 54 k-points) to 36 s (24 atoms, 9 k-points, cell with vacuum) on 4 vCPUs (AMD EPYC), summing to 2.4 min.", "r²SCAN+rVV10 single point, 29 runs: from 7 s (16 atoms, 30 k-points) to 3.0 min (64 atoms, 40 k-points, cell with vacuum) on 16 vCPUs (AMD EPYC), summing to 29 min.", "r²SCAN+rVV10 single point with band energies, 4 runs (cell with vacuum): from 55 s (40 atoms, 9 k-points, bands at 20 k-points) to 2.7 min (64 atoms, 15 k-points, bands at 22 k-points) on 16 vCPUs (AMD EPYC), summing to 6.1 min.", "r²SCAN+rVV10 single point with band energies, 2 runs (8 atoms, bands at 1 k-point): 7 s (32 k-points) and 11 s (75 k-points) on 4 vCPUs (AMD EPYC).", "HSE06 single point with band energies (8 atoms, 75 k-points, bands at 3 k-points): 31 s on 16 vCPUs (AMD EPYC).", "HSE06 single point, 6 runs (cell with vacuum): from 28 s (24 atoms, 4 k-points) to 3.0 min (48 atoms, 6 k-points) on 16 vCPUs (AMD EPYC), summing to 9.7 min.", "Together these used 19 vCPU-hours.", "These runs were for 7 cuts of its faces together."]}}